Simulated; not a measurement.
{"series": "A free film of HfO2 with faces that come from the fluorite cube's {100}, 6 layers of cations thick, at its crystal's own lattice, with 1 × (HCl taken up) on each face of the cell", "what_changes": "the phase and its face", "about": "These values are gathered from the members' own records, and the series may have further members that aren't given here. A pair of members is compared in the methods that have both. The methods disagree on it if two put it in opposite orders, each by more than any stated margin, and it's otherwise too close to tell if one is within that margin. Signs are counted likewise. A percentage is null where the mean size is within the margin. Agreement between methods doesn't show that they're right.", "quantities": [{"quantity": "the mean surface energy of its two faces, against free HCl at 0 K, in J/m²", "methods_and_checks": ["Single points, in VASP unless another code is named, on r²SCAN+rVV10 structures that the learned potential PET-MAD searched, at 0 K with static nuclei. One-shot HSE06 is HSE06's energy and levels on r²SCAN+rVV10's orbitals, without self-consistency. It hasn't been checked against measurements. A search with twice the effort, from another seed, found a lower form, by over 0.02 J/m², in 3 of 34 films with an ending or moved ions that keep their phase. The largest gain was 0.09 J/m², or 8% of their mean surface energy. The records give the forms so found, but a film with no such start may have missed as much."], "members": [{"member": "antipolar orthorhombic (Pbca), (100)", "note": "It was cut through a plane of cations, which left at least one face grooved or stepped, with its outer plane only partly filled. Its layers here are equal groups of cations in order of their heights as cut, and one may span two planes. It lies on another cut of the crystal than the one that breaks the fewest bonds, on which it ended higher or left its phase. Like films may lie on either cut, and a difference between them can be mainly due to that. The bare film that its change counts from lies on another cut of the crystal, so that change includes rearranging the film from one cut to the other. The bare film that its change counts from is only metastable, 0.37 J/m² over one that has left the phase, in r²SCAN+rVV10. Its cut leaves two unlike faces.", "r²SCAN+rVV10": 0.987, "r²SCAN": 0.793, "PBEsol": 0.705, "LDA": 0.774, "one-shot HSE06": 0.665, "HSE06": 0.655}, {"member": "monoclinic (P2₁/c), (001)", "r²SCAN+rVV10": 0.655, "r²SCAN": 0.527, "PBEsol": 0.503, "LDA": 0.532, "one-shot HSE06": 0.462, "HSE06": 0.459}, {"member": "monoclinic (P2₁/c), (010)", "note": "It lies on another cut of the crystal than the one that breaks the fewest bonds, on which it ended higher or left its phase. Its cut leaves part of a rumpled layer on each face, so each of its layers here joins parts of two. Like films may lie on either cut, and a difference between them can be mainly due to that. The bare film that its change counts from lies on another cut of the crystal, so that change includes rearranging the film from one cut to the other.", "r²SCAN+rVV10": 0.633, "r²SCAN": 0.463, "PBEsol": 0.409, "LDA": 0.475, "one-shot HSE06": 0.347, "HSE06": 0.34}, {"member": "monoclinic (P2₁/c), (100)", "note": "It was cut through a plane of cations, which left at least one face grooved or stepped, with its outer plane only partly filled. Its layers here are equal groups of cations in order of their heights as cut, and one may span two planes. It lies on another cut of the crystal than the one that breaks the fewest bonds, on which it ended higher or left its phase. Like films may lie on either cut, and a difference between them can be mainly due to that. The bare film that its change counts from lies on another cut of the crystal, so that change includes rearranging the film from one cut to the other. Its cut leaves two unlike faces.", "r²SCAN+rVV10": 0.873, "r²SCAN": 0.702, "PBEsol": 0.65, "LDA": 0.73, "one-shot HSE06": 0.593, "HSE06": 0.586}, {"member": "polar orthorhombic (Pca2₁), (001)", "note": "It has left its phase, as it was cut, and its middle fits the monoclinic (P2₁/c) crystal."}, {"member": "polar orthorhombic (Pca2₁), (010)", "note": "It was cut through a plane of cations, which left at least one face grooved or stepped, with its outer plane only partly filled. Its layers here are equal groups of cations in order of their heights as cut, and one may span two planes. It lies on another cut of the crystal than the one that breaks the fewest bonds, on which it ended higher or left its phase. Like films may lie on either cut, and a difference between them can be mainly due to that. The bare film that its change counts from lies on another cut of the crystal, so that change includes rearranging the film from one cut to the other. The bare film that its change counts from is only metastable, 0.44 J/m² over one that has left the phase, in r²SCAN+rVV10. Its cut leaves two unlike faces.", "r²SCAN+rVV10": 0.945, "r²SCAN": 0.757, "PBEsol": 0.671, "LDA": 0.737, "one-shot HSE06": 0.633, "HSE06": 0.624}, {"member": "tetragonal (P4₂/nmc), (001)", "note": "It has left its phase, as it was cut, and its middle fits the monoclinic (P2₁/c) crystal. The bare film that its change counts from is only metastable, 0.19 J/m² over one that has left the phase, in r²SCAN+rVV10."}, {"member": "tetragonal (P4₂/nmc), (110)", "note": "It has left its phase, as it was cut, and its middle fits the monoclinic (P2₁/c) crystal."}], "agreement": {"margin": 0.02, "all methods": {"on_each_member's_sign": {"agree": 5, "disagree": 0}, "on_each_pair's_order": {"agree": 9, "disagree": 0, "too_close_to_tell": 1}}, "r²SCAN against r²SCAN+rVV10": {"on_each_member's_sign": {"agree": 5, "disagree": 0}, "on_each_pair's_order": {"agree": 10, "disagree": 0}, "mean_difference": -0.17, "mean_absolute_difference_as_percent_of_the_mean_size": 20.8, "mean_absolute_difference_in_changes_between_members_as_percent_of_their_mean_size": 15.0}, "PBEsol against r²SCAN+rVV10": {"on_each_member's_sign": {"agree": 5, "disagree": 0}, "on_each_pair's_order": {"agree": 10, "disagree": 0}, "mean_difference": -0.231, "mean_absolute_difference_as_percent_of_the_mean_size": 28.2, "mean_absolute_difference_in_changes_between_members_as_percent_of_their_mean_size": 31.2}, "LDA against r²SCAN+rVV10": {"on_each_member's_sign": {"agree": 5, "disagree": 0}, "on_each_pair's_order": {"agree": 9, "disagree": 0, "too_close_to_tell": 1}, "mean_difference": -0.169, "mean_absolute_difference_as_percent_of_the_mean_size": 20.6, "mean_absolute_difference_in_changes_between_members_as_percent_of_their_mean_size": 24.5}, "one-shot HSE06 against r²SCAN+rVV10": {"on_each_member's_sign": {"agree": 5, "disagree": 0}, "on_each_pair's_order": {"agree": 10, "disagree": 0}, "mean_difference": -0.279, "mean_absolute_difference_as_percent_of_the_mean_size": 34.0, "mean_absolute_difference_in_changes_between_members_as_percent_of_their_mean_size": 29.1}, "HSE06 against r²SCAN+rVV10": {"on_each_member's_sign": {"agree": 5, "disagree": 0}, "on_each_pair's_order": {"agree": 10, "disagree": 0}, "mean_difference": -0.286, "mean_absolute_difference_as_percent_of_the_mean_size": 34.9, "mean_absolute_difference_in_changes_between_members_as_percent_of_their_mean_size": 30.7}}}, {"quantity": "the film's energy over the compound's usual crystal, against free HCl at 0 K, in meV per cation", "methods_and_checks": ["Single points, in VASP unless another code is named, on r²SCAN+rVV10 structures that the learned potential PET-MAD searched, at 0 K with static nuclei. One-shot HSE06 is HSE06's energy and levels on r²SCAN+rVV10's orbitals, without self-consistency. It hasn't been checked against measurements. A search with twice the effort, from another seed, found a lower form, by over 0.02 J/m², in 3 of 34 films with an ending or moved ions that keep their phase. The largest gain was 0.09 J/m², or 8% of their mean surface energy. The records give the forms so found, but a film with no such start may have missed as much."], "members": [{"member": "antipolar orthorhombic (Pbca), (100)", "note": "It was cut through a plane of cations, which left at least one face grooved or stepped, with its outer plane only partly filled. Its layers here are equal groups of cations in order of their heights as cut, and one may span two planes. It lies on another cut of the crystal than the one that breaks the fewest bonds, on which it ended higher or left its phase. Like films may lie on either cut, and a difference between them can be mainly due to that. The bare film that its change counts from lies on another cut of the crystal, so that change includes rearranging the film from one cut to the other. The bare film that its change counts from is only metastable, 0.37 J/m² over one that has left the phase, in r²SCAN+rVV10. Its cut leaves two unlike faces.", "r²SCAN+rVV10": 293.8, "r²SCAN": 261.1, "PBEsol": 235.2, "LDA": 240.6, "one-shot HSE06": 238.7, "HSE06": 236.9}, {"member": "monoclinic (P2₁/c), (001)", "r²SCAN+rVV10": 179.6, "r²SCAN": 144.4, "PBEsol": 138.0, "LDA": 145.9, "one-shot HSE06": 126.7, "HSE06": 125.8}, {"member": "monoclinic (P2₁/c), (010)", "note": "It lies on another cut of the crystal than the one that breaks the fewest bonds, on which it ended higher or left its phase. Its cut leaves part of a rumpled layer on each face, so each of its layers here joins parts of two. Like films may lie on either cut, and a difference between them can be mainly due to that. The bare film that its change counts from lies on another cut of the crystal, so that change includes rearranging the film from one cut to the other.", "r²SCAN+rVV10": 173.6, "r²SCAN": 127.0, "PBEsol": 112.2, "LDA": 130.2, "one-shot HSE06": 95.1, "HSE06": 93.3}, {"member": "monoclinic (P2₁/c), (100)", "note": "It was cut through a plane of cations, which left at least one face grooved or stepped, with its outer plane only partly filled. Its layers here are equal groups of cations in order of their heights as cut, and one may span two planes. It lies on another cut of the crystal than the one that breaks the fewest bonds, on which it ended higher or left its phase. Like films may lie on either cut, and a difference between them can be mainly due to that. The bare film that its change counts from lies on another cut of the crystal, so that change includes rearranging the film from one cut to the other. Its cut leaves two unlike faces.", "r²SCAN+rVV10": 247.1, "r²SCAN": 198.7, "PBEsol": 184.0, "LDA": 206.5, "one-shot HSE06": 167.9, "HSE06": 165.9}, {"member": "polar orthorhombic (Pca2₁), (001)", "note": "It has left its phase, as it was cut, and its middle fits the monoclinic (P2₁/c) crystal.", "r²SCAN+rVV10": 190.2, "r²SCAN": 159.6, "PBEsol": 141.3, "LDA": 138.0, "one-shot HSE06": 145.8, "HSE06": 145.0}, {"member": "polar orthorhombic (Pca2₁), (010)", "note": "It was cut through a plane of cations, which left at least one face grooved or stepped, with its outer plane only partly filled. Its layers here are equal groups of cations in order of their heights as cut, and one may span two planes. It lies on another cut of the crystal than the one that breaks the fewest bonds, on which it ended higher or left its phase. Like films may lie on either cut, and a difference between them can be mainly due to that. The bare film that its change counts from lies on another cut of the crystal, so that change includes rearranging the film from one cut to the other. The bare film that its change counts from is only metastable, 0.44 J/m² over one that has left the phase, in r²SCAN+rVV10. Its cut leaves two unlike faces.", "r²SCAN+rVV10": 303.5, "r²SCAN": 269.0, "PBEsol": 243.6, "LDA": 250.4, "one-shot HSE06": 245.2, "HSE06": 243.2}, {"member": "tetragonal (P4₂/nmc), (001)", "note": "It has left its phase, as it was cut, and its middle fits the monoclinic (P2₁/c) crystal. The bare film that its change counts from is only metastable, 0.19 J/m² over one that has left the phase, in r²SCAN+rVV10.", "r²SCAN+rVV10": 223.6, "r²SCAN": 192.4, "PBEsol": 179.2, "LDA": 167.1, "one-shot HSE06": 169.6, "HSE06": 167.7}, {"member": "tetragonal (P4₂/nmc), (110)", "note": "It has left its phase, as it was cut, and its middle fits the monoclinic (P2₁/c) crystal."}]}, {"quantity": "the film's gap, in eV", "methods_and_checks": ["Single points, in VASP unless another code is named, on r²SCAN+rVV10 structures that the learned potential PET-MAD searched, at 0 K with static nuclei. One-shot HSE06 is HSE06's energy and levels on r²SCAN+rVV10's orbitals, without self-consistency. The crystals' ionisation energies in HSE06, one-shot or self-consistent, against 9 from photoemission on oxides and GaN: 7% off on average (our mark is 10%), and 3 are too large in size; the changes between them are 71% off (mark 50%), and 24 of 27 go the right way. This missed our marks. A search with twice the effort, from another seed, found a lower form, by over 0.02 J/m², in 3 of 34 films with an ending or moved ions that keep their phase. The largest gain was 0.09 J/m², or 8% of their mean surface energy. The records give the forms so found, but a film with no such start may have missed as much. With hydrogen on the faces, the levels depend on which of several nearly tied arrangements is lowest. In 33 of our first 94 watered films with several forms, those within 0.1 eV of each other differed by over 0.5 eV in the vacuum's step, and by up to 1.9 eV, or 30% of an ionisation energy. One-shot gaps are wider than self-consistent ones by 10% in TiO2, 32% in CeO2, and within 5% of them in our other compounds that had both."], "members": [{"member": "antipolar orthorhombic (Pbca), (100)", "note": "It was cut through a plane of cations, which left at least one face grooved or stepped, with its outer plane only partly filled. Its layers here are equal groups of cations in order of their heights as cut, and one may span two planes. It lies on another cut of the crystal than the one that breaks the fewest bonds, on which it ended higher or left its phase. Like films may lie on either cut, and a difference between them can be mainly due to that. The bare film that its change counts from lies on another cut of the crystal, so that change includes rearranging the film from one cut to the other. The bare film that its change counts from is only metastable, 0.37 J/m² over one that has left the phase, in r²SCAN+rVV10. Its cut leaves two unlike faces.", "r²SCAN+rVV10": 4.57, "one-shot HSE06": 5.81, "HSE06": 5.7}, {"member": "monoclinic (P2₁/c), (001)", "r²SCAN+rVV10": 4.29, "one-shot HSE06": 5.48, "HSE06": 5.34}, {"member": "monoclinic (P2₁/c), (010)", "note": "It lies on another cut of the crystal than the one that breaks the fewest bonds, on which it ended higher or left its phase. Its cut leaves part of a rumpled layer on each face, so each of its layers here joins parts of two. Like films may lie on either cut, and a difference between them can be mainly due to that. The bare film that its change counts from lies on another cut of the crystal, so that change includes rearranging the film from one cut to the other.", "r²SCAN+rVV10": 4.81, "one-shot HSE06": 6.02, "HSE06": 5.92}, {"member": "monoclinic (P2₁/c), (100)", "note": "It was cut through a plane of cations, which left at least one face grooved or stepped, with its outer plane only partly filled. Its layers here are equal groups of cations in order of their heights as cut, and one may span two planes. It lies on another cut of the crystal than the one that breaks the fewest bonds, on which it ended higher or left its phase. Like films may lie on either cut, and a difference between them can be mainly due to that. The bare film that its change counts from lies on another cut of the crystal, so that change includes rearranging the film from one cut to the other. Its cut leaves two unlike faces.", "r²SCAN+rVV10": 4.52, "one-shot HSE06": 5.76, "HSE06": 5.64}, {"member": "polar orthorhombic (Pca2₁), (001)", "note": "It has left its phase, as it was cut, and its middle fits the monoclinic (P2₁/c) crystal.", "r²SCAN+rVV10": 4.22, "one-shot HSE06": 5.38, "HSE06": 5.24}, {"member": "polar orthorhombic (Pca2₁), (010)", "note": "It was cut through a plane of cations, which left at least one face grooved or stepped, with its outer plane only partly filled. Its layers here are equal groups of cations in order of their heights as cut, and one may span two planes. It lies on another cut of the crystal than the one that breaks the fewest bonds, on which it ended higher or left its phase. Like films may lie on either cut, and a difference between them can be mainly due to that. The bare film that its change counts from lies on another cut of the crystal, so that change includes rearranging the film from one cut to the other. The bare film that its change counts from is only metastable, 0.44 J/m² over one that has left the phase, in r²SCAN+rVV10. Its cut leaves two unlike faces.", "r²SCAN+rVV10": 4.67, "one-shot HSE06": 5.91, "HSE06": 5.79}, {"member": "tetragonal (P4₂/nmc), (001)", "note": "It has left its phase, as it was cut, and its middle fits the monoclinic (P2₁/c) crystal. The bare film that its change counts from is only metastable, 0.19 J/m² over one that has left the phase, in r²SCAN+rVV10.", "r²SCAN+rVV10": 4.15, "one-shot HSE06": 5.32, "HSE06": 5.18}, {"member": "tetragonal (P4₂/nmc), (110)", "note": "It has left its phase, as it was cut, and its middle fits the monoclinic (P2₁/c) crystal."}]}, {"quantity": "the crystal's ionisation energy through the film's faces, as their mean, in eV", "methods_and_checks": ["Single points, in VASP unless another code is named, on r²SCAN+rVV10 structures that the learned potential PET-MAD searched, at 0 K with static nuclei. One-shot HSE06 is HSE06's energy and levels on r²SCAN+rVV10's orbitals, without self-consistency. The crystals' ionisation energies in HSE06, one-shot or self-consistent, against 9 from photoemission on oxides and GaN: 7% off on average (our mark is 10%), and 3 are too large in size; the changes between them are 71% off (mark 50%), and 24 of 27 go the right way. This missed our marks. A search with twice the effort, from another seed, found a lower form, by over 0.02 J/m², in 3 of 34 films with an ending or moved ions that keep their phase. The largest gain was 0.09 J/m², or 8% of their mean surface energy. The records give the forms so found, but a film with no such start may have missed as much. With hydrogen on the faces, the levels depend on which of several nearly tied arrangements is lowest. In 33 of our first 94 watered films with several forms, those within 0.1 eV of each other differed by over 0.5 eV in the vacuum's step, and by up to 1.9 eV, or 30% of an ionisation energy. One-shot gaps are wider than self-consistent ones by 10% in TiO2, 32% in CeO2, and within 5% of them in our other compounds that had both."], "members": [{"member": "antipolar orthorhombic (Pbca), (100)", "note": "It was cut through a plane of cations, which left at least one face grooved or stepped, with its outer plane only partly filled. Its layers here are equal groups of cations in order of their heights as cut, and one may span two planes. It lies on another cut of the crystal than the one that breaks the fewest bonds, on which it ended higher or left its phase. Like films may lie on either cut, and a difference between them can be mainly due to that. The bare film that its change counts from lies on another cut of the crystal, so that change includes rearranging the film from one cut to the other. The bare film that its change counts from is only metastable, 0.37 J/m² over one that has left the phase, in r²SCAN+rVV10. Its cut leaves two unlike faces.", "r²SCAN+rVV10": 8.41, "one-shot HSE06": 9.17, "HSE06": 9.17}, {"member": "monoclinic (P2₁/c), (001)", "r²SCAN+rVV10": 7.9, "one-shot HSE06": 8.64, "HSE06": 8.65}, {"member": "monoclinic (P2₁/c), (010)", "note": "It lies on another cut of the crystal than the one that breaks the fewest bonds, on which it ended higher or left its phase. Its cut leaves part of a rumpled layer on each face, so each of its layers here joins parts of two. Like films may lie on either cut, and a difference between them can be mainly due to that. The bare film that its change counts from lies on another cut of the crystal, so that change includes rearranging the film from one cut to the other.", "r²SCAN+rVV10": 8.28, "one-shot HSE06": 9.02, "HSE06": 9.02}, {"member": "monoclinic (P2₁/c), (100)", "note": "It was cut through a plane of cations, which left at least one face grooved or stepped, with its outer plane only partly filled. Its layers here are equal groups of cations in order of their heights as cut, and one may span two planes. It lies on another cut of the crystal than the one that breaks the fewest bonds, on which it ended higher or left its phase. Like films may lie on either cut, and a difference between them can be mainly due to that. The bare film that its change counts from lies on another cut of the crystal, so that change includes rearranging the film from one cut to the other. Its cut leaves two unlike faces.", "r²SCAN+rVV10": 8.14, "one-shot HSE06": 8.88, "HSE06": 8.88}, {"member": "polar orthorhombic (Pca2₁), (001)", "note": "It has left its phase, as it was cut, and its middle fits the monoclinic (P2₁/c) crystal."}, {"member": "polar orthorhombic (Pca2₁), (010)", "note": "It was cut through a plane of cations, which left at least one face grooved or stepped, with its outer plane only partly filled. Its layers here are equal groups of cations in order of their heights as cut, and one may span two planes. It lies on another cut of the crystal than the one that breaks the fewest bonds, on which it ended higher or left its phase. Like films may lie on either cut, and a difference between them can be mainly due to that. The bare film that its change counts from lies on another cut of the crystal, so that change includes rearranging the film from one cut to the other. The bare film that its change counts from is only metastable, 0.44 J/m² over one that has left the phase, in r²SCAN+rVV10. Its cut leaves two unlike faces.", "r²SCAN+rVV10": 8.21, "one-shot HSE06": 8.97, "HSE06": 8.97}, {"member": "tetragonal (P4₂/nmc), (001)", "note": "It has left its phase, as it was cut, and its middle fits the monoclinic (P2₁/c) crystal. The bare film that its change counts from is only metastable, 0.19 J/m² over one that has left the phase, in r²SCAN+rVV10."}, {"member": "tetragonal (P4₂/nmc), (110)", "note": "It has left its phase, as it was cut, and its middle fits the monoclinic (P2₁/c) crystal."}], "agreement": {"margin": 0.05, "all methods": {"on_each_member's_sign": {"agree": 5, "disagree": 0}, "on_each_pair's_order": {"agree": 9, "disagree": 0, "too_close_to_tell": 1}}, "one-shot HSE06 against r²SCAN+rVV10": {"on_each_member's_sign": {"agree": 5, "disagree": 0}, "on_each_pair's_order": {"agree": 9, "disagree": 0, "too_close_to_tell": 1}, "mean_difference": 0.748, "mean_absolute_difference_as_percent_of_the_mean_size": 9.1, "mean_absolute_difference_in_changes_between_members_as_percent_of_their_mean_size": 5.2}, "HSE06 against r²SCAN+rVV10": {"on_each_member's_sign": {"agree": 5, "disagree": 0}, "on_each_pair's_order": {"agree": 9, "disagree": 0, "too_close_to_tell": 1}, "mean_difference": 0.75, "mean_absolute_difference_as_percent_of_the_mean_size": 9.2, "mean_absolute_difference_in_changes_between_members_as_percent_of_their_mean_size": 5.2}}}, {"quantity": "the energy of the change from the bare film, against free HCl at 0 K, in eV for each (HCl taken up)", "methods_and_checks": ["Single points, in VASP unless another code is named, on r²SCAN+rVV10 structures that the learned potential PET-MAD searched, at 0 K with static nuclei. One-shot HSE06 is HSE06's energy and levels on r²SCAN+rVV10's orbitals, without self-consistency. It hasn't been checked against measurements. A search with twice the effort, from another seed, found a lower form, by over 0.02 J/m², in 3 of 34 films with an ending or moved ions that keep their phase. The largest gain was 0.09 J/m², or 8% of their mean surface energy. The records give the forms so found, but a film with no such start may have missed as much."], "members": [{"member": "antipolar orthorhombic (Pbca), (100)", "note": "It was cut through a plane of cations, which left at least one face grooved or stepped, with its outer plane only partly filled. Its layers here are equal groups of cations in order of their heights as cut, and one may span two planes. It lies on another cut of the crystal than the one that breaks the fewest bonds, on which it ended higher or left its phase. Like films may lie on either cut, and a difference between them can be mainly due to that. The bare film that its change counts from lies on another cut of the crystal, so that change includes rearranging the film from one cut to the other. The bare film that its change counts from is only metastable, 0.37 J/m² over one that has left the phase, in r²SCAN+rVV10. Its cut leaves two unlike faces.", "r²SCAN+rVV10": -2.272, "r²SCAN": -2.165, "PBEsol": -2.04, "LDA": -2.288, "one-shot HSE06": -2.122, "HSE06": -2.127}, {"member": "monoclinic (P2₁/c), (001)", "r²SCAN+rVV10": -2.268, "r²SCAN": -2.042, "PBEsol": -1.968, "LDA": -2.396, "one-shot HSE06": -1.9, "HSE06": -1.898}, {"member": "monoclinic (P2₁/c), (010)", "note": "It lies on another cut of the crystal than the one that breaks the fewest bonds, on which it ended higher or left its phase. Its cut leaves part of a rumpled layer on each face, so each of its layers here joins parts of two. Like films may lie on either cut, and a difference between them can be mainly due to that. The bare film that its change counts from lies on another cut of the crystal, so that change includes rearranging the film from one cut to the other.", "r²SCAN+rVV10": -1.912, "r²SCAN": -1.809, "PBEsol": -1.758, "LDA": -2.069, "one-shot HSE06": -1.785, "HSE06": -1.794}, {"member": "monoclinic (P2₁/c), (100)", "note": "It was cut through a plane of cations, which left at least one face grooved or stepped, with its outer plane only partly filled. Its layers here are equal groups of cations in order of their heights as cut, and one may span two planes. It lies on another cut of the crystal than the one that breaks the fewest bonds, on which it ended higher or left its phase. Like films may lie on either cut, and a difference between them can be mainly due to that. The bare film that its change counts from lies on another cut of the crystal, so that change includes rearranging the film from one cut to the other. Its cut leaves two unlike faces.", "r²SCAN+rVV10": -2.256, "r²SCAN": -2.144, "PBEsol": -1.978, "LDA": -2.216, "one-shot HSE06": -2.092, "HSE06": -2.098}, {"member": "polar orthorhombic (Pca2₁), (010)", "note": "It was cut through a plane of cations, which left at least one face grooved or stepped, with its outer plane only partly filled. Its layers here are equal groups of cations in order of their heights as cut, and one may span two planes. It lies on another cut of the crystal than the one that breaks the fewest bonds, on which it ended higher or left its phase. Like films may lie on either cut, and a difference between them can be mainly due to that. The bare film that its change counts from lies on another cut of the crystal, so that change includes rearranging the film from one cut to the other. The bare film that its change counts from is only metastable, 0.44 J/m² over one that has left the phase, in r²SCAN+rVV10. Its cut leaves two unlike faces.", "r²SCAN+rVV10": -2.276, "r²SCAN": -2.174, "PBEsol": -2.045, "LDA": -2.29, "one-shot HSE06": -2.137, "HSE06": -2.143}, {"member": "tetragonal (P4₂/nmc), (001)", "note": "It has left its phase, as it was cut, and its middle fits the monoclinic (P2₁/c) crystal. The bare film that its change counts from is only metastable, 0.19 J/m² over one that has left the phase, in r²SCAN+rVV10.", "r²SCAN+rVV10": -2.241, "r²SCAN": -2.088, "PBEsol": -2.024, "LDA": -2.459, "one-shot HSE06": -2.03, "HSE06": -2.031}, {"member": "tetragonal (P4₂/nmc), (110)", "note": "It has left its phase, as it was cut, and its middle fits the monoclinic (P2₁/c) crystal."}]}, {"quantity": "the mean surface stress, in N/m", "methods_and_checks": ["Single points, in VASP unless another code is named, on r²SCAN+rVV10 structures that the learned potential PET-MAD searched, at 0 K with static nuclei. One-shot HSE06 is HSE06's energy and levels on r²SCAN+rVV10's orbitals, without self-consistency. It hasn't been checked against measurements. A search with twice the effort, from another seed, found a lower form, by over 0.02 J/m², in 3 of 34 films with an ending or moved ions that keep their phase. The largest gain was 0.09 J/m², or 8% of their mean surface energy. The records give the forms so found, but a film with no such start may have missed as much."], "members": [{"member": "antipolar orthorhombic (Pbca), (100)", "note": "It was cut through a plane of cations, which left at least one face grooved or stepped, with its outer plane only partly filled. Its layers here are equal groups of cations in order of their heights as cut, and one may span two planes. It lies on another cut of the crystal than the one that breaks the fewest bonds, on which it ended higher or left its phase. Like films may lie on either cut, and a difference between them can be mainly due to that. The bare film that its change counts from lies on another cut of the crystal, so that change includes rearranging the film from one cut to the other. The bare film that its change counts from is only metastable, 0.37 J/m² over one that has left the phase, in r²SCAN+rVV10. Its cut leaves two unlike faces.", "r²SCAN+rVV10": -1.98}, {"member": "monoclinic (P2₁/c), (001)", "r²SCAN+rVV10": -0.3}, {"member": "monoclinic (P2₁/c), (010)", "note": "It lies on another cut of the crystal than the one that breaks the fewest bonds, on which it ended higher or left its phase. Its cut leaves part of a rumpled layer on each face, so each of its layers here joins parts of two. Like films may lie on either cut, and a difference between them can be mainly due to that. The bare film that its change counts from lies on another cut of the crystal, so that change includes rearranging the film from one cut to the other.", "r²SCAN+rVV10": -1.23}, {"member": "monoclinic (P2₁/c), (100)", "note": "It was cut through a plane of cations, which left at least one face grooved or stepped, with its outer plane only partly filled. Its layers here are equal groups of cations in order of their heights as cut, and one may span two planes. It lies on another cut of the crystal than the one that breaks the fewest bonds, on which it ended higher or left its phase. Like films may lie on either cut, and a difference between them can be mainly due to that. The bare film that its change counts from lies on another cut of the crystal, so that change includes rearranging the film from one cut to the other. Its cut leaves two unlike faces.", "r²SCAN+rVV10": -0.94}, {"member": "polar orthorhombic (Pca2₁), (001)", "note": "It has left its phase, as it was cut, and its middle fits the monoclinic (P2₁/c) crystal."}, {"member": "polar orthorhombic (Pca2₁), (010)", "note": "It was cut through a plane of cations, which left at least one face grooved or stepped, with its outer plane only partly filled. Its layers here are equal groups of cations in order of their heights as cut, and one may span two planes. It lies on another cut of the crystal than the one that breaks the fewest bonds, on which it ended higher or left its phase. Like films may lie on either cut, and a difference between them can be mainly due to that. The bare film that its change counts from lies on another cut of the crystal, so that change includes rearranging the film from one cut to the other. The bare film that its change counts from is only metastable, 0.44 J/m² over one that has left the phase, in r²SCAN+rVV10. Its cut leaves two unlike faces.", "r²SCAN+rVV10": -1.91}, {"member": "tetragonal (P4₂/nmc), (001)", "note": "It has left its phase, as it was cut, and its middle fits the monoclinic (P2₁/c) crystal. The bare film that its change counts from is only metastable, 0.19 J/m² over one that has left the phase, in r²SCAN+rVV10."}, {"member": "tetragonal (P4₂/nmc), (110)", "note": "It has left its phase, as it was cut, and its middle fits the monoclinic (P2₁/c) crystal."}]}]}